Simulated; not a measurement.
{"formula": "Zr5Ru6Al", "space_group": "Immm", "property": "Bader charges", "method": {"name": "r²SCAN, with Bader's analysis of the density", "program": "our DFT code", "known_error": "In our tests on over 100 crystals, our DFT code's and VASP's mean charges of an element differed by 0.01 e in the median, and by about 0.3 e at most, in perchlorates, where our DFT code's match a calculation with all the electrons."}, "notes": ["A Bader charge is not an oxidation state: in a salt it's usually smaller, and in an alloy it also counts how the atoms share the space.", "Our own script averages the atoms' charges, and gives any maximum of the density on a bond between two like atoms of a non-metal or metalloid to those atoms.", "Electrons between the atoms, as in an electride, count as an atom's unless the density has a maximum there."], "structure": {"cell": {"a": 4.546, "b": 6.453, "c": 13.657}, "sites": [["Zr", "2a", 0, 0, 0], ["Zr", "4i", 0, 0, 0.3421], ["Zr", "4j", 0.5, 0, 0.1689], ["Ru", "4h", 0, 0.2513, 0.5], ["Ru", "8l", 0, 0.2506, 0.166], ["Al", "2d", 0.5, 0, 0.5]], "relaxed_in": "r²SCAN", "starting_structure": "a calculated one from the Alexandria database"}, "values": {"mean_charges_e": {"Zr": 1.57, "Ru": -1.54, "Al": 1.38}, "mean_basin_volumes_Å3": {"Zr": 12.7, "Ru": 21.3, "Al": 8.8}}, "ground_state": {"method": "r²SCAN", "program": "our DFT code", "energy_above_hull_meV_per_atom": 0, "magnetic_order": "none"}, "run_times": {"this_property": ["Our DFT code, r²SCAN single point with Bader charges (12 atoms, 480 k-points): 14 s on 16 vCPUs (AMD EPYC)."]}}